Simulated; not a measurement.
{"formula": "TbPdGa", "space_group": "Pnma", "property": "electron–phonon coupling and superconductivity", "method": {"name": "Harmonic phonons and their coupling to the electrons by linear response in r²SCAN, without spin–orbit coupling, and then the isotropic Eliashberg equations, with an assumed μ* of 0.13, the conventional value (arXiv:cond-mat/9604124), which we take at the phonons' root mean square energy", "program": "our DFT code", "known_error": "In our tests on 39 superconductors it gave 0.3 to 5.5 times the measured transition temperature, and typically 1.3 times, on 20 its λ was typically 1.5 times the value inferred from experiment, and a few metals that hardly superconduct, or don't, got transitions of up to 12 K, but no crystal in those tests has 4f moments."}, "notes": ["The mesh of phonons stands for a supercell 12 Å wide. The electrons' smearing of 0.4 eV, with which the phonons were calculated, can hide a weak charge-density wave. For the sums over the Fermi surface, the phonons and their coupling were interpolated onto a much denser mesh.", "With an eighth of the points on the mesh for the Fermi surface, λ comes out within 1%, and the transition within 0.1 K. The full mesh's density of states is within 3% of the converged one. The phonons' own mesh wasn't refined. At q = (0, 0, 0.5), q = (0, 0.5, 0.5), q = (0.5, 0, 0.5) and q = (0.5, 0.5, 0.5) in the reciprocal axes of the cell that is given, where a distortion would double the primitive cell, the phonons are merely interpolated, so an instability there could be missed.", "The 4f moments of Tb, which would break the pairs and could remove any transition, are left out.", "Our own script gets the gap at 0 K, which is Δ and not 2Δ, from the isotropic transition by Mitrović's fit, the coherence length from that gap, and the penetration depth from λ and the plasma energy, as means over directions for a crystal without defects.", "The remaining notes are on the crystal's structure and ground state.", "Tb is calculated as trivalent, with its 4f electrons held in the core, so their moment and levels are left out. Its PAW file is pslibrary's, regenerated with an added f projector that was set by agreement with VASP."], "caution": "The crystal's structure or ground state is in some doubt; see the notes after the results.", "values": {"electron_phonon_coupling_lambda": 0.57, "lambda_by_the_element_that_moves": {"Tb": 0.25, "Pd": 0.18, "Ga": 0.14}, "three_lowest_branches_share_of_lambda_percent": 32, "most_strongly_coupled_share_of_the_zone_that_gives_half_of_lambda_percent": 44, "superconducting_temperature_without_4f_moments_K": 1.2, "superconducting_temperature_at_other_mu_star_without_4f_moments_K": {"0.10": 1.8, "0.16": 0.7}, "superconducting_temperature_anisotropic_without_4f_moments_K": 1.2, "superconducting_temperature_by_mcmillans_formula_without_4f_moments_K": 1.4, "superconducting_temperature_by_allen_and_dynes_formula_without_4f_moments_K": 1.4, "superconducting_gap_without_4f_moments_meV": 0.18, "gap_spread_without_4f_moments_percent": 30, "london_penetration_depth_without_4f_moments_nm": 66, "coherence_length_without_4f_moments_nm": 330, "sommerfeld_coefficient_with_phonon_enhancement_mJ_per_K2_per_mol_of_formula_units": 5.9, "states_of_both_spins_at_fermi_level_per_eV_per_atom": 0.53, "plasma_energy_eV": 3.8, "root_mean_square_fermi_speed_1e6_m_per_s": 0.45, "coupling_weighted_logarithmic_mean_phonon_energy_meV": 9.0, "coupling_weighted_root_mean_square_phonon_energy_meV": 12, "lambda_times_mean_square_phonon_energy_meV2": 76, "phonon_energy_below_which_half_of_lambda_lies_meV": 9.4, "highest_phonon_energy_meV": 25}, "structure": {"cell": {"a": 6.971, "b": 4.464, "c": 7.555}, "sites": [["Tb", "4c", 0.0182, 0.25, 0.1997], ["Pd", "4c", 0.2865, 0.25, 0.9067], ["Ga", "4c", 0.1785, 0.25, 0.5783]], "relaxed_in": "r²SCAN", "starting_structure": "a calculated one from the Materials Project"}, "ground_state": {"method": "r²SCAN", "program": "our DFT code", "energy_above_hull_meV_per_atom": 0, "magnetic_order_without_4f_moments": "none"}, "notes_on_the_results": {"notes": ["The anisotropic transition temperature is from equations that let the gap vary over the Fermi surface, and follow the density of states away from the Fermi level. At a quarter of that temperature, the middle 90% of the states at the Fermi level have gaps of 0.16 to 0.22 meV, a spread of 30% of their mean.", "The remaining notes are on the crystal's structure and ground state.", "Learned potentials relaxed some other structures of this formula and put them higher, and DFT didn't calculate them, so one may still be lower."]}, "run_times": {"this_property": ["Our DFT code, r²SCAN single point (12 atoms, 54 k-points): 9 s on 4 vCPUs (Intel Xeon).", "Our DFT code, r²SCAN single point (12 atoms, 400 k-points): 15 s on 16 vCPUs (Intel Xeon).", "Our DFT code, r²SCAN relaxation (12 atoms, 168 k-points, 2 steps): 8 s on 16 vCPUs (AMD EPYC).", "Our DFT code, r²SCAN DFPT electron–phonon coupling with its ground state, Boltzmann resistivity and Eliashberg equations (12 atoms, 216 k-points, 8-point q-mesh, 4,096-point fine k- and q-mesh): 79 min on 60 vCPUs (Intel Xeon).", "Together these used 79 vCPU-hours."]}}